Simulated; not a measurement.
{"formula": "Mg2Al4Si5O18", "space_group": "Cccm", "property": "point defect", "of": {"defect": "Al on Si's site", "site": ["Si", "4a", 0, 0, 0.25]}, "method": {"name": "r²SCAN supercell at one k-point, searched from several starting structures in PBEsol, relaxed in VASP, given its energies by single points in our DFT code, corrected for its size, and set against HSE06's band edges", "program": "VASP 6.6.1 for the supercells' structures, with our DFT code for their energies, our DFT code for the band edges and the permittivity, and pydefect 0.10.1 for the correction", "known_error": "This sort of defect wasn't checked systematically, but donors' levels deeper than 0.1 eV were 0.4 eV from measured ones on average, and anion vacancies' 0.6 eV, and localised holes were up to 0.8 eV too deep; formation energies were 0.5 eV off for Schottky and Frenkel pairs, nearly all in halides, and a like calculation of neutral oxygen vacancies was 0.8 eV off. All those tests but the oxygen vacancies' had VASP's energies for the supercells, and not our DFT code's. The cells weren't relaxed again in our DFT code, which would usually change the energies only slightly. A capture's relaxation and emission peak are more sensitive to that."}, "notes": ["Charges from +1 to −1 were calculated, in a supercell of 116 atoms whose images lie 9.7 Å apart. There, at one mean-value k-point, away from Γ, VASP relaxed nine defect structures with PBEsol, and then, with r²SCAN, the best at each charge that the defect held. A relaxation stops, often at its first step in the second functional, once it is predicted to gain under 4 meV more in the first or 8 meV in the second, and that gain is counted. One that runs out of steps may have up to 50 meV left. The size correction (after Kumagai and Oba) uses a static permittivity of 4.4 to 5.0 by axis. Of three sites it is on the one that is lowest at a charge of −1, by 0.30 and 0.37 eV in PBEsol. Its other charges were started only there, and on another site its levels may differ.", "The remaining notes are on the crystal's structure and ground state.", "The gap in r²SCAN is typically 20 to 30% too narrow, by our tests."], "caution": "Some of these results are doubtful; see the notes after them.", "structure": {"cell": {"a": 9.721, "b": 17.09, "c": 9.37}, "sites": [["Mg", "8h", 0, 0.1624, 0.25], ["Al", "8k", 0.25, 0.25, 0.25], ["Al", "8l", 0.1916, 0.0508, 0], ["Si", "4a", 0, 0, 0.25], ["Si", "8l", 0.0781, 0.3071, 0], ["Si", "8l", 0.2381, 0.6355, 0], ["O", "8l", 0.0797, 0.6648, 0], ["O", "8l", 0.1851, 0.3774, 0], ["O", "8l", 0.2499, 0.5435, 0], ["O", "16m", 0.0836, 0.0625, 0.1511], ["O", "16m", 0.1028, 0.2524, 0.1413], ["O", "16m", 0.189, 0.1737, 0.3584]], "relaxed_in": "r²SCAN", "starting_structure": "a calculated one from the Materials Project"}, "values": {"host_band_gap_eV": 6.72, "stable_charges": [0, -1], "further_charges_may_be_stable": true, "transition_levels": [{"charges": "0/-1", "above_valence_band_eV": 2.27, "below_conduction_band_eV": 4.45, "kind": "hole localised at the defect"}], "formation_energy_with_fermi_level_at_valence_band_top_eV": {"0": 1.83, "-1": 4.1}, "formation_energy_with_fermi_level_in_mid_gap_eV": 0.74, "growth_for_these_energies": {"favours_the_defect": "most", "chemical_potentials_from_elements_at_0_K_eV": {"Al": -6.64, "Si": -6.88}, "in_equilibrium_with": ["O₂ gas at 1000 K and 1 bar", "solid Al₂SiO₅ from the Materials Project", "solid MgSiO₃ from the Materials Project"]}, "opposite_growth": {"chemical_potentials_from_elements_at_0_K_eV": {"Al": -1.5, "Si": 0.0}, "in_equilibrium_with": ["elemental Si", "solid SiO₂ from the Materials Project", "solid MgSiO₃ from the Materials Project"], "adds_to_formation_energy_eV": 1.74}, "unpaired_electrons": {"0": 1, "-1": 0}, "capture_of_a_carrier": {"charge_before": 0, "captures": "electron", "zero_phonon_line_eV": 4.45, "relaxation_energy_eV": 1.42, "mean_phonon_energy_meV": 79, "huang_rhys_factor": 17.9, "classical_barrier_to_nonradiative_capture_eV": 1.62, "emission_peak_if_radiative_eV": 3.04, "emission_width_at_300_K_eV": 0.83}}, "ground_state": {"method": "r²SCAN", "program": "our DFT code", "energy_above_hull_meV_per_atom": 0, "magnetic_order": "none"}, "notes_on_the_results": {"notes": ["Aligned by the mean electrostatic potential, HSE06's valence-band top lies 0.87 eV below r²SCAN's, and its conduction-band bottom 0.23 eV above r²SCAN's, whose gap is 5.63 eV with the supercell's settings. Unless it is said below, a deep level stays put while those edges move, so its depth changes by that edge's shift.", "The formation energies and levels are from single points in our DFT code with r²SCAN, at the same k-point, on the structures that VASP relaxed: the perfect cell's and the defect's at charges of +1, 0 and −1, and also as the trapped hole distorts it. The elements' energies are our DFT code's too, as the chemical potentials are. The structures, the spins, the orbitals that decide which states count and the relaxation that follows a capture are VASP's. So are r²SCAN's own gap and band edges above, and the energy by which the perfect crystal traps a carrier, which therefore compares only roughly with the energies here.", "At the level (0/−1) the hole is localised on a single O (one with 2 Al and 1 Mg neighbours). Its energy is taken from the orbital that it empties, in the distorted cell with that orbital filled, since r²SCAN would spread it out, and moves with the valence-band top from r²SCAN to HSE06. It isn't known whether the defect can turn positive, since no starting structure put a second hole into the first one's distortion.", "At a charge of −1, it has 4 O at 1.76 Å, where Si had 4 O at 1.63 Å. At a charge of 0 the defect has the localised hole. 82% of its orbital is on one O, with 8% on another O nearby. The first O's 2 bonds to Al, of 1.73 to 1.76 Å, lengthen by 0.11 Å, and its bond to Mg, of 2.02 Å, lengthens by 0.19 Å.", "At a charge of 0 the defect can capture an electron from the conduction-band bottom, which frees 4.45 eV. The atoms then move, by 2.0 amu^½ Å in mass-weighted distance, and give 1.42 eV to phonons, so the emission peaks at 3.04 eV. Of that relaxation, 0.27 eV is the correction for the cell's size, mostly for the ions' polarisation beyond it. The motion and its forces are only those within the cell. By the forces that set off that motion, the phonons' mean energy is 79 meV, and so the Huang–Rhys factor is 18. That makes the band 0.79 eV wide at half its height in the cold, and 0.83 eV at 300 K. The two states' parabolas cross 1.6 eV up, which is the classical barrier to capture without light. Any error in HSE06's gap passes into these energies. Stiff modes rule the phonons' mean energy, so the Huang–Rhys factor is a lower bound. In our tests in GaN, this method's emission peaks were 0.15 to 0.9 eV too low.", "These further numbers aren't settled. A state at a charge of +1 isn't counted, since this method can't put a further, loosely held hole on the same footing as the trapped first one. If it is counted, then by r²SCAN's own states, at +1, 0 and −1, without the trapped one, (+1/0) lies 0.57 eV above the valence-band top.", "By this method a hole also traps itself in the perfect crystal, by 0.89 eV, so no more than the rest of its depth binds it to the defect.", "O₂ is taken as no richer than at 1000 K and 1 bar, and all else is at 0 K. With the Fermi level less than 2.62 eV below the conduction-band bottom its energy is below zero, so it would form until it had pushed the Fermi level back.", "Only the nearest neighbours are listed, so longer bonds may be left out. HSE06 often makes so wide a gap too narrow, by a few tenths of an eV or, in the widest, by over 2 eV, so levels may lie further from one edge or both than is given, and one just inside the true gap may be missed. The edges' error also passes into the formation energies of charged states, and of those with a shallow or localised carrier.", "The remaining notes are on the crystal's structure and ground state.", "Learned potentials relaxed some other structures of this formula and put them higher, and DFT didn't calculate them, so one may still be lower."]}, "run_times": {"this_property": ["Our DFT code, r²SCAN single point, 6 runs: from 32 s (116 atoms, 1 k-point) to 96 s (116 atoms, 1 k-point, spin-polarised) on 4 vCPUs, summing to 5.3 min.", "Our DFT code, HSE06 single point with band energies (58 atoms, 8 k-points, bands at 1 k-point): 2.2 min on 32 vCPUs (AMD EPYC).", "Our DFT code, r²SCAN single point with band energies (58 atoms, 3×3×3 k-mesh, bands at 4 k-points): 15 s on 16 vCPUs (AMD EPYC).", "Our DFT code, r²SCAN single point with band energies (58 atoms, 3×3×3 k-mesh, bands at 12 k-points): 42 s on 4 vCPUs (Intel Xeon).", "Our DFT code, r²SCAN DFPT Γ-point phonons, permittivity and Born charges with their ground state (58 atoms, 16 k-points, further k-points of its own for the field's response): 4.8 min on 16 vCPUs (AMD EPYC).", "pydefect, finite-size charge corrections, 17 runs: 2 to 5 s each on 4 vCPUs, summing to 55 s.", "Its runs, timed or not, include those on the perfect crystal, and any on an element, but not those behind its hull of competing phases."]}}